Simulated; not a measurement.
{"formula": "Ir5InGa4", "space_group": "P4/mmm", "property": "plasma frequency and Fermi velocity", "method": {"name": "r²SCAN", "program": "The DFT code and BoltzTraP2 26.3.1", "known_error": "In our tests on 28 metals, its plasma frequencies missed the measured ones by 13% in the median and were mostly too high, most of all in the magnets Fe and FeSn, at 1.7 and 2.6 times the measured."}, "notes": ["BoltzTraP2 interpolated the bands from 950 irreducible k-points. The sums over the Fermi surface are at 300 K, without spin–orbit coupling. The plasma frequency is Drude's, unscreened. All electrons are taken to have one mean free path λ, which isn't calculated. Correlations that make electrons heavier are left out."], "values": {"plasma_frequency_eV": 4.92, "rms_fermi_velocity_1e5_m_per_s": 6.89, "resistivity_times_mean_free_path_1e-16_ohm_m2": 16.7, "lowest_plasma_frequency_eV": 4.77, "highest_plasma_frequency_eV": 4.99, "resistivity_times_mean_free_path_along_best_axis_1e-16_ohm_m2": 16.1, "resistivity_times_mean_free_path_along_worst_axis_1e-16_ohm_m2": 17.0}, "structure": {"cell": {"a": 2.999, "c": 16.063}, "sites": [["Ir", "1a", 0, 0, 0], ["Ir", "2g", 0, 0, 0.1889], ["Ir", "2g", 0, 0, 0.3789], ["In", "1d", 0.5, 0.5, 0.5], ["Ga", "2h", 0.5, 0.5, 0.096], ["Ga", "2h", 0.5, 0.5, 0.2893]], "relaxed_in": "r²SCAN", "starting_structure": "a calculated one from the Alexandria database"}, "ground_state": {"method": "r²SCAN", "program": "dft", "energy_above_hull_meV_per_atom": 7, "magnetic_order": "none"}, "notes_on_the_results": {"notes": ["The plasma frequency is 4.99 eV in the ab plane and 4.77 along c, with a root mean square of 4.92. On their own k-mesh, these sums have 0.28 states per eV and atom at the Fermi level.", "The resistivity times λ is 17.0 × 10⁻¹⁶ Ω m² in the ab plane and 16.1 along c, with a harmonic mean of 16.7."]}, "run_times": {"this_property": ["r²SCAN single point with band energies (10 atoms, 324 k-points, bands at 63 k-points): 15 s on 4 vCPUs (AMD EPYC).", "r²SCAN single point with band energies, 6 runs (10 atoms, 324 k-points): from 10 s (bands at 156 k-points) to 21 s (bands at 950 k-points) on 16 vCPUs (AMD EPYC), summing to 87 s.", "BoltzTraP2, band interpolation and Boltzmann transport, 4 runs (10 atoms, 11 bands): from 20 s (63 irreducible k-points) to 27 s (950 irreducible k-points) on 4 vCPUs (AMD EPYC), summing to 88 s.", "Together these used 30 vCPU-minutes."]}}